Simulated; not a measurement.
{"formula": "Sr2MgTeO6", "space_group": "Fm-3m", "property": "effective masses", "method": {"name": "r²SCAN without spin–orbit coupling or phonons, as the bare bands' conductivity masses, averaged over each edge's carriers at 300 K", "program": "The DFT code and BoltzTraP2 26.3.1", "known_error": "In our tests against HSE06 with spin–orbit coupling, r²SCAN's mean masses were 8% off for the electrons of 12 semiconductors and 13% off for the holes of nine, which were mostly too light."}, "notes": ["The distance to the next band is the least at one k-point, among the states within 0.1 eV of the edge.", "The remaining notes are on the crystal's structure and ground state.", "The gap in r²SCAN is typically 20 to 30% too narrow, by our tests."], "values": {"electron_mass_mₑ": 0.41, "electron_density_of_states_mass_mₑ": 0.4, "effective_density_of_conduction_states_at_300_K_per_cm3": 6.4e+18, "conduction_bottom_at": "Γ", "distance_to_the_next_conduction_band_eV": 2.6, "hole_mass_mₑ": 1.9, "hole_density_of_states_mass_mₑ": 5.5, "effective_density_of_valence_states_at_300_K_per_cm3": 3.2e+20, "valence_top_at": "Γ", "distance_to_the_next_valence_band_eV": 0.0}, "structure": {"cell": {"a": 7.922}, "sites": [["Sr", "8c", 0.25, 0.25, 0.25], ["Mg", "4a", 0, 0, 0], ["Te", "4b", 0.5, 0.5, 0.5], ["O", "24e", 0.2585, 0, 0]], "relaxed_in": "r²SCAN", "starting_structure": "a calculated one from the Open Quantum Materials Database"}, "ground_state": {"method": "r²SCAN", "program": "dft", "energy_above_hull_meV_per_atom": 0, "magnetic_order": "none"}, "notes_on_the_results": {"notes": ["Three bands meet at the valence top."]}, "run_times": {"this_property": ["r²SCAN single point with band energies, 4 runs (10 atoms, 4×4×4 k-mesh): from 4 s (bands at 11 k-points) to 13 s (bands at 142 k-points) on 4 vCPUs (AMD EPYC), summing to 33 s.", "r²SCAN single point with band energies, 2 runs (10 atoms, 4×4×4 k-mesh, bands at 320 k-points): 8 to 11 s each on 16 vCPUs (AMD EPYC).", "BoltzTraP2, band interpolation and Boltzmann transport (10 atoms, 4 bands, 269 irreducible k-points): 12 s on 4 vCPUs (Intel Xeon).", "Together these used 8.1 vCPU-minutes."]}}